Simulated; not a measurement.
{"formula": "WMoO6", "space_group": "R3m", "property": "band gap under pressure", "method": {"name": "r²SCAN, from cells of slightly less and more volume with the shape and atoms relaxed, at 0 K", "program": "dft", "known_error": "In our tests of r²SCAN on nine mostly stiff crystals without moments, the gap's dE/d ln V was on average 1.0 eV from the measured one and its dE/dP 7 meV per GPa, though a soft crystal's error per GPa can be many times that."}, "notes": ["The slopes leave out spin–orbit coupling, which can change them.", "The remaining notes are on the crystal's structure and ground state.", "The gap in r²SCAN is typically 20 to 30% too narrow, by our tests."], "caution": "Some of these results are doubtful; see the notes after them.", "values": {"gap_slope_with_pressure_meV_per_GPa": -28.5, "gap_slope_with_log_volume_eV": 3.93, "least_direct_gap_slope_with_log_volume_eV": 4.05, "hydrostatic_bulk_modulus_GPa": 138}, "structure": {"cell": {"a": 5.403, "c": 13.37}, "sites": [["W", "3a", 0, 0, 0], ["Mo", "3a", 0, 0, 0.4995], ["O", "9b", 0.1656, 0.8344, 0.6045], ["O", "9b", 0.1663, 0.8337, 0.1048]], "relaxed_in": "r²SCAN", "starting_structure": "a calculated one from the Alexandria database"}, "ground_state": {"method": "r²SCAN", "program": "dft", "energy_above_hull_meV_per_atom": 23, "band_gap_eV": 2.35, "band_gap_with_spin_orbit_eV": 2.26, "magnetic_order": "none"}, "notes_on_the_results": {"notes": ["With 2% less and more volume (steps of 0.02 in ln V), and the shape and atoms relaxed, the pressure changes by +2.98 and −2.54 GPa, which is a bulk modulus of 138 GPa. Each 1% of volume changes a by 0.32% and c by 0.37%.", "The r²SCAN gap changes by −75 meV when squeezed and by +82 meV when stretched, so dE/d ln V is 3.93 eV and dE/dP is −28.5 meV per GPa.", "The least direct gap changes by −77 meV when squeezed and by +85 meV when stretched, so its dE/d ln V is 4.05 eV and its dE/dP is −29.3 meV per GPa.", "Its elastic constants didn't settle whether the structure is mechanically stable, and these results are for it with its symmetry kept.", "The remaining notes are on the crystal's structure and ground state.", "Another structure of this formula, one from our own calculations in space group Pmn2_1, lies 19 meV per atom below the crystal."]}, "run_times": {"this_property": ["r²SCAN relaxation in a fixed cell, 5 runs (8 atoms, 7×7×7 k-mesh): from 12 s (3 steps) to 22 s (6 steps) on 4 vCPUs (AMD EPYC), summing to 85 s.", "r²SCAN single point with band energies, 3 runs (8 atoms, 108 k-points): from 7 s (bands at 35 k-points) to 8 s (bands at 42 k-points) on 4 vCPUs (AMD EPYC), summing to 22 s.", "Together these used 7.1 vCPU-minutes."]}}